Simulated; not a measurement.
{"formula": "Ce6Si4S17", "space_group": "P-1", "property": "electric field gradients and quadrupole couplings", "method": {"name": "r²SCAN", "program": "dft", "known_error": "In our tests on 74 crystals, none a known magnet or with a U, 83 quadrupole couplings lay typically 10% from the measured ones, but small ones can be far off, and in four salts with nearly degenerate d orbitals Fe's Mössbauer splittings were mostly 1.6 to 3 times too large."}, "notes": ["The gradients are for atoms at rest. Vzz is the tensor's principal value of largest size. A coupling is the size of eQVzz/h, for the isotope's tabulated quadrupole moment Q (Stone, IAEA, INDC(NDS)-0833, 2021). A site's number counts its element's sites in the structure's order.", "Spin–orbit coupling is left out, which can move the gradients at and beside Ce. In our tests it moved some heavy elements' by next to nothing, and Bi's in Bi₂Se₃ by over half.", "The gradients are those of the magnetic state, whose order, uneven filling of the orbitals or slight distortion can give a site a gradient or an asymmetry that the structure's symmetry forbids. Where it makes a site's atoms differ, the largest is given. An NQR line leaves out the hyperfine field of that order, which would split it.", "The remaining notes are on the crystal's structure and ground state.", "r²SCAN leaves the 4f electron of trivalent Ce at the Fermi level, which can make an insulator a metal. A partly filled 4f shell has several states in r²SCAN, and a calculation can end in one that is up to 0.1 eV per atom above the lowest.", "Beside the open 4f shell of trivalent Ce, Eu or Yb, the gap in r²SCAN usually opens at the 4f levels, and was 4 to 8 times too narrow in our tests on five oxides.", "r²SCAN can choose the wrong magnetic order, or give one to a crystal that really has none."], "caution": "Some of these results are doubtful; see the notes after them.", "structure": {"cell": {"a": 9.004, "b": 10.058, "c": 14.372, "alpha": 82.14, "beta": 86.82, "gamma": 89.3}, "sites": [["Ce", "2i", 0.0209, 0.2692, 0.4591], ["Ce", "2i", 0.0826, 0.5804, 0.1668], ["Ce", "2i", 0.1057, 0.8827, 0.8176], ["Ce", "2i", 0.3311, 0.9124, 0.342], ["Ce", "2i", 0.3686, 0.5671, 0.6759], ["Ce", "2i", 0.4472, 0.2376, 0.0009], ["Si", "2i", 0.231, 0.9384, 0.0985], ["Si", "2i", 0.2488, -0.0021, 0.5842], ["Si", "2i", 0.2513, 0.5589, 0.9241], ["Si", "2i", 0.2741, 0.5586, 0.3938], ["S", "2i", 0.0101, 0.8737, 0.1141], ["S", "2i", 0.0152, 0.9934, 0.6232], ["S", "2i", 0.0424, 0.6474, 0.9524], ["S", "2i", 0.0696, 0.6445, 0.7219], ["S", "2i", 0.1063, 0.7003, 0.3456], ["S", "2i", 0.1861, 0.4819, 0.5314], ["S", "2i", 0.2482, 0.1133, 0.1667], ["S", "2i", 0.2568, 0.3858, 0.8521], ["S", "2i", 0.2945, 0.8072, 0.5408], ["S", "2i", 0.2983, 0.4112, 0.3039], ["S", "2i", 0.3084, 0.1316, 0.4632], ["S", "2i", 0.3212, 0.9814, 0.9572], ["S", "2i", 0.3395, 0.4999, 0.0569], ["S", "2i", 0.3557, 0.0256, 0.7061], ["S", "2i", 0.3666, 0.7839, 0.1657], ["S", "2i", 0.3833, 0.7097, 0.8402], ["S", "2i", 0.4809, 0.6539, 0.3943]], "relaxed_in": "r²SCAN", "starting_structure": "a measured one from the Crystallography Open Database"}, "values": {"sites": {"Ce1": {"Vzz_1e21_V_per_m2": null}, "Ce2": {"Vzz_1e21_V_per_m2": null}, "Ce3": {"Vzz_1e21_V_per_m2": null}, "Ce4": {"Vzz_1e21_V_per_m2": null}, "Ce5": {"Vzz_1e21_V_per_m2": null}, "Ce6": {"Vzz_1e21_V_per_m2": null}, "Si1": {"Vzz_1e21_V_per_m2": -1.23, "asymmetry": 0.1}, "Si2": {"Vzz_1e21_V_per_m2": -1.81, "asymmetry": 0.92}, "Si3": {"Vzz_1e21_V_per_m2": 0.85, "asymmetry": 0.56}, "Si4": {"Vzz_1e21_V_per_m2": 1.35, "asymmetry": 0.22}, "S1": {"Vzz_1e21_V_per_m2": 9.51, "asymmetry": 0.48, "Vzz_axis": "towards a neighbouring Si", "isotope": "33S", "quadrupole_coupling_size_MHz": 16.0, "highest_NQR_line_MHz": 8.28}, "S2": {"Vzz_1e21_V_per_m2": 9.0, "asymmetry": 0.44, "Vzz_axis": "towards a neighbouring Si", "isotope": "33S", "quadrupole_coupling_size_MHz": 15.1, "highest_NQR_line_MHz": 7.8}, "S3": {"Vzz_1e21_V_per_m2": 9.51, "asymmetry": 0.2, "Vzz_axis": "towards a neighbouring Si", "isotope": "33S", "quadrupole_coupling_size_MHz": 16.0, "highest_NQR_line_MHz": 8.03}, "S4": {"Vzz_1e21_V_per_m2": 1.27, "asymmetry": 0.69, "Vzz_axis": "at 85° to its shortest bond (to Ce)", "isotope": "33S", "quadrupole_coupling_size_MHz": 2.14, "highest_NQR_line_MHz": 1.15}, "S5": {"Vzz_1e21_V_per_m2": 7.76, "asymmetry": 0.47, "Vzz_axis": "towards a neighbouring Si", "isotope": "33S", "quadrupole_coupling_size_MHz": 13.0, "highest_NQR_line_MHz": 6.74}, "S6": {"Vzz_1e21_V_per_m2": 9.05, "asymmetry": 0.38, "Vzz_axis": "towards a neighbouring Si", "isotope": "33S", "quadrupole_coupling_size_MHz": 15.2, "highest_NQR_line_MHz": 7.77}, "S7": {"Vzz_1e21_V_per_m2": 7.47, "asymmetry": 0.2, "Vzz_axis": "towards a neighbouring Si", "isotope": "33S", "quadrupole_coupling_size_MHz": 12.5, "highest_NQR_line_MHz": 6.31}, "S8": {"Vzz_1e21_V_per_m2": 8.69, "asymmetry": 0.2, "Vzz_axis": "towards a neighbouring Si", "isotope": "33S", "quadrupole_coupling_size_MHz": 14.6, "highest_NQR_line_MHz": 7.34}, "S9": {"Vzz_1e21_V_per_m2": 7.58, "asymmetry": 0.4, "Vzz_axis": "towards a neighbouring Si", "isotope": "33S", "quadrupole_coupling_size_MHz": 12.7, "highest_NQR_line_MHz": 6.53}, "S10": {"Vzz_1e21_V_per_m2": 7.93, "asymmetry": 0.29, "Vzz_axis": "towards a neighbouring Si", "isotope": "33S", "quadrupole_coupling_size_MHz": 13.3, "highest_NQR_line_MHz": 6.75}, "S11": {"Vzz_1e21_V_per_m2": 9.68, "asymmetry": 0.24, "Vzz_axis": "towards a neighbouring Si", "isotope": "33S", "quadrupole_coupling_size_MHz": 16.2, "highest_NQR_line_MHz": 8.2}, "S12": {"Vzz_1e21_V_per_m2": 8.69, "asymmetry": 0.27, "Vzz_axis": "towards a neighbouring Si", "isotope": "33S", "quadrupole_coupling_size_MHz": 14.6, "highest_NQR_line_MHz": 7.38}, "S13": {"Vzz_1e21_V_per_m2": 8.49, "asymmetry": 0.26, "Vzz_axis": "towards a neighbouring Si", "isotope": "33S", "quadrupole_coupling_size_MHz": 14.3, "highest_NQR_line_MHz": 7.21}, "S14": {"Vzz_1e21_V_per_m2": 9.56, "asymmetry": 0.52, "Vzz_axis": "towards a neighbouring Si", "isotope": "33S", "quadrupole_coupling_size_MHz": 16.0, "highest_NQR_line_MHz": 8.38}, "S15": {"Vzz_1e21_V_per_m2": 7.79, "asymmetry": 0.26, "Vzz_axis": "towards a neighbouring Si", "isotope": "33S", "quadrupole_coupling_size_MHz": 13.1, "highest_NQR_line_MHz": 6.61}, "S16": {"Vzz_1e21_V_per_m2": 8.71, "asymmetry": 0.3, "Vzz_axis": "towards a neighbouring Si", "isotope": "33S", "quadrupole_coupling_size_MHz": 14.6, "highest_NQR_line_MHz": 7.41}, "S17": {"Vzz_1e21_V_per_m2": 9.12, "asymmetry": 0.59, "Vzz_axis": "towards a neighbouring Si", "isotope": "33S", "quadrupole_coupling_size_MHz": 15.3, "highest_NQR_line_MHz": 8.08}}}, "ground_state": {"method": "r²SCAN", "program": "dft", "energy_above_hull_meV_per_atom": 4, "magnetic_order": "ferrimagnetic", "kind_of_order_is_decided_in_this_method": false}, "notes_on_the_results": {"notes": ["In 10²¹ V/m², Vzz comes out as +7.77 (asymmetry 0.64) at Ce1, +4.07 (asymmetry 0.44) at Ce2, −6.56 (asymmetry 0.18) at Ce3, +5.65 (asymmetry 0.55) at Ce4, +12.6 (asymmetry 0.75) at Ce5 and −6.86 (asymmetry 0.96) at Ce6. That isn't given as a value, since the f shell may be partly filled, and this calculation can't be relied on for which of its orbitals are filled.", "Where the asymmetry is near 1, Vzz's sign and axis say little.", "The remaining notes are on the crystal's structure and ground state.", "The magnetic order is undecided, since the lowest states are too close to rank with confidence."]}, "run_times": {"this_property": ["r²SCAN single point with electric field gradients, with its SCF unconverged, 4 runs (54 atoms, 32 k-points, spin-polarised): 14 to 34 min each on 16 vCPUs (AMD EPYC), summing to 1.7 h.", "r²SCAN single point with electric field gradients, 2 runs (54 atoms, 32 k-points, spin-polarised): 61 min to 1.8 h each on 32 vCPUs (AMD EPYC).", "r²SCAN single point, with its SCF unconverged (54 atoms, 32 k-points, spin-polarised): 15 min on 16 vCPUs (AMD EPYC).", "r²SCAN single point (54 atoms, 32 k-points, spin-polarised): 1.8 h on 32 vCPUs (AMD EPYC).", "Together these used 177 vCPU-hours."]}}